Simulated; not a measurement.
{"material": "amorphous Ti₀.₇Al₀.₃O₁.₈₅ on Si₃Ge", "family": "amorphous insulators on silicon, germanium and other cubic channels", "design": {"channel": "Si3Ge", "host": "Ti", "guest": "Al", "share": 0.3, "nitrogen": 0}, "what": "one periodic stack of amorphous Ti₀.₇Al₀.₃O₁.₈₅ and Si₃Ge(001), with two interfaces", "formula": "Al12Ti28Ge24O90Si64", "method": "A stack is periodic, with two abrupt interfaces on Si₃Ge(001), and has no native oxide, interlayer, hydrogen or fixed charge. The insulator has just enough extra anions to take the electrons of the faces' cut bonds. The channel is an unstrained, ordered cell of eight atoms, and not a random alloy. The insulator was melted and quenched between the faces by the learned potential PET-MAD, with every mass set to 25 u, under restraints that keep the channel whole, its back bonds free of anions, the anions apart and the film unpolarised. Then r²SCAN relaxed it for up to about eight steps at one k-point, with the channel's inner planes held, and lined up the two sides by the potentials at their atoms. The insulator's edges are medians over 6 cells of the glass alone, which PET-MAD quenched and r²SCAN relaxed. They are from PBE0 with 1/ε∞ of exact exchange, in one snapshot of PET-MAD's zero-point and 300 K vibrations. The channel's edges are HSE06's at r²SCAN's lattice, with the valence edge raised as spin–orbit coupling raises r²SCAN's. The code is our DFT code, but for the channel's lattice and spin–orbit shift and the glass's ε∞, which are VASP's.", "check_against_measurements": {"summary": "This method failed its check, against internal photoemission from one group on 12 channels and photoemission from seven groups on silicon. Between channels, a change in the insulator's conduction edge over the channel's valence edge was 0.68 eV off (root mean square), where 0.5 was allowed and predicting no change gives 0.70. A change of insulator was 0.69 eV off for electrons, against 0.64, and 0.87 for holes, against 0.92. Without silica, both were about twice as far off as predicting no change. Against internal photoemission, the conduction edges of insulators other than silica lay 0.5 eV too low on silicon, on average, and 0.5 eV too high on germanium. Barriers for holes were 0.7 eV too high on average, and Al₂O₃'s and HfO₂'s on silicon 0.9 to 2.3 eV too high. Nine of the alloy channels weren't compared, SiGe among them. The channel's gap, which the barrier for electrons subtracts, is unchecked, as are the density, the permittivity and the bonds.", "properties": {}}, "caveats": ["The potential feels no long-range field, and it sets where the ions near the interface end up, and so the interface's dipole. Melting eight pairs again in r²SCAN moved their mean barriers by up to 0.7 eV, and the standard errors leave that out.", "A stack has a gap if r²SCAN gives it over 0.3 eV at its one k-point. The others are averaged in, and the mean is unsound if they are the majority.", "By our own rule, a cell is partly crystallised if its cations' strongest Bragg peak is over half a perfect crystal's. Glassy ones have 0.15 to 0.4 of it, and some lie between.", "The hybrid's gaps of these glasses can miss those of real films by about 2 eV either way. Silica's is 9.9 eV against a measured 8.9 (Afanas'ev and Stesmans, 2000)."], "against_photoemission": "This very pair wasn't compared. In the check's TiO₂ on Si, the barrier for holes is 1.13 eV above one group's measured value. This design may miss by another amount.", "this_stack": {"electron_barrier_ev": 1.088, "hole_barrier_ev": 3.288, "r2scan_gap_at_one_k_point_ev": 0.425}, "mean_of_all_stacks": {"electron_barrier_ev": null, "hole_barrier_ev": null, "percent_with_a_gap": 20.0}, "partly_crystallised": false, "strongest_bragg_peak_of_the_cations": 0.217, "mean_atom_of_the_channel_faces": {"bonds_to_insulator_anions": 1.938, "bonds_to_insulator_cations": 0.0, "bonds_along_the_face": 0.125, "share_with_under_four_bonds": 0.062}, "largest_force_left_ev_angstrom": 0.057, "quench_ps": 14.7, "structure_from_learned_potential": {"lattice_angstrom": [[10.99, 0.0, 0.0], [0.0, 10.99, 0.0], [0.0, 0.0, 29.708]], "sites_fractional": [["Si", 0.0417, 0.0483, 0.4588], ["Si", 0.2131, 0.1902, 0.4561], ["Si", 0.9613, 0.473, 0.4637], ["Si", 0.217, 0.7641, 0.4818], ["Si", 0.5205, 0.0316, 0.457], ["Si", 0.7456, 0.2279, 0.462], ["Si", 0.5144, 0.5164, 0.4599], ["Si", 0.7284, 0.7164, 0.4658], ["Ge", 0.1249, 0.372, 0.4219], ["Si", 0.3731, 0.1231, 0.4104], ["Ge", 0.1253, 0.8772, 0.4198], ["Si", 0.3629, 0.6366, 0.4239], ["Ge", 0.6263, 0.3707, 0.4173], ["Si", 0.881, 0.1253, 0.4139], ["Ge", 0.623, 0.8669, 0.4198], ["Si", 0.8723, 0.6231, 0.4166], ["Si", 0.0019, 0.2538, 0.3697], ["Ge", 0.2487, 0.9938, 0.3678], ["Si", 0.9996, 0.7496, 0.3722], ["Ge", 0.251, 0.5028, 0.3736], ["Si", 0.4996, 0.2524, 0.369], ["Ge", 0.751, 0.9944, 0.371], ["Si", 0.4927, 0.7477, 0.3725], ["Ge", 0.7494, 0.4989, 0.3694], ["Si", 0.1236, 0.1264, 0.3237], ["Si", 0.3764, 0.3736, 0.3237], ["Si", 0.1236, 0.6264, 0.3237], ["Si", 0.3764, 0.8736, 0.3237], ["Si", 0.6236, 0.1264, 0.3237], ["Si", 0.8764, 0.3736, 0.3237], ["Si", 0.6236, 0.6264, 0.3237], ["Si", 0.8764, 0.8736, 0.3237], ["Si", 0.9986, 0.0014, 0.2785], ["Si", 0.2514, 0.2486, 0.2785], ["Si", 0.9986, 0.5014, 0.2785], ["Si", 0.2514, 0.7486, 0.2785], ["Si", 0.4986, 0.0014, 0.2785], ["Si", 0.7514, 0.2486, 0.2785], ["Si", 0.4986, 0.5014, 0.2785], ["Si", 0.7514, 0.7486, 0.2785], ["Ge", 0.1236, 0.3736, 0.2322], ["Si", 0.3764, 0.1264, 0.2322], ["Ge", 0.1236, 0.8736, 0.2322], ["Si", 0.3764, 0.6264, 0.2322], ["Ge", 0.6236, 0.3736, 0.2322], ["Si", 0.8764, 0.1264, 0.2322], ["Ge", 0.6236, 0.8736, 0.2322], ["Si", 0.8764, 0.6264, 0.2322], ["Si", 0.9986, 0.2486, 0.185], ["Ge", 0.2514, 0.0014, 0.185], ["Si", 0.9986, 0.7486, 0.185], ["Ge", 0.2514, 0.5014, 0.185], ["Si", 0.4986, 0.2486, 0.185], ["Ge", 0.7514, 0.0014, 0.185], ["Si", 0.4986, 0.7486, 0.185], ["Ge", 0.7514, 0.5014, 0.185], ["Si", 0.1236, 0.1264, 0.1387], ["Si", 0.3764, 0.3736, 0.1387], ["Si", 0.1236, 0.6264, 0.1387], ["Si", 0.3764, 0.8736, 0.1387], ["Si", 0.6236, 0.1264, 0.1387], ["Si", 0.8764, 0.3736, 0.1387], ["Si", 0.6236, 0.6264, 0.1387], ["Si", 0.8764, 0.8736, 0.1387], ["Si", 0.9957, 0.0037, 0.0912], ["Si", 0.2514, 0.2477, 0.0918], ["Si", 0.0012, 0.4984, 0.0955], ["Si", 0.2524, 0.7486, 0.0923], ["Si", 0.4982, 0.0024, 0.092], ["Si", 0.7496, 0.2487, 0.0913], ["Si", 0.4997, 0.5003, 0.0905], ["Si", 0.7511, 0.7488, 0.0928], ["Ge", 0.1212, 0.3734, 0.0479], ["Si", 0.3725, 0.1245, 0.0437], ["Ge", 0.1208, 0.8736, 0.0462], ["Si", 0.3796, 0.6292, 0.044], ["Ge", 0.6192, 0.3676, 0.0422], ["Si", 0.8722, 0.1264, 0.0427], ["Ge", 0.6268, 0.8748, 0.0461], ["Si", 0.8801, 0.6215, 0.0504], ["Si", 0.9824, 0.2696, 0.0003], ["Ge", 0.2617, 0.9756, 0.9939], ["Si", 0.0134, 0.7287, 0.0035], ["Ge", 0.2248, 0.5223, 0.9998], ["Si", 0.5119, 0.2217, 0.9955], ["Ge", 0.731, 0.0119, 0.9898], ["Si", 0.4855, 0.7747, 0.9995], ["Ge", 0.7782, 0.4817, 0.9991], ["Al", 0.6925, 0.0273, 0.7822], ["O", 0.0171, 0.0247, 0.5112], ["Ti", 0.859, 0.6822, 0.9196], ["O", 0.3803, 0.8681, 0.9846], ["Al", 0.5056, 0.8908, 0.7271], ["O", 0.8926, 0.1915, 0.8831], ["O", 0.8337, 0.6868, 0.7274], ["O", 0.5606, 0.7896, 0.5419], ["O", 0.6125, 0.644, 0.6101], ["O", 0.8843, 0.2581, 0.6833], ["O", 0.9879, 0.8778, 0.5887], ["Ti", 0.7478, 0.7427, 0.7768], ["O", 0.5264, 0.0102, 0.7688], ["Ti", 0.986, 0.9222, 0.7964], ["O", 0.4738, 0.5072, 0.7894], ["O", 0.9614, 0.5171, 0.5165], ["O", 0.3821, 0.5512, 0.5825], ["O", 0.6432, 0.4024, 0.7461], ["Ti", 0.7157, 0.4908, 0.6096], ["O", 0.7618, 0.5661, 0.9467], ["O", 0.0813, 0.369, 0.8852], ["Ti", 0.6248, 0.0105, 0.6296], ["O", 0.7187, 0.4194, 0.662], ["O", 0.915, 0.973, 0.6748], ["Ti", 0.0452, 0.2156, 0.8985], ["O", 0.3723, 0.0112, 0.8543], ["Al", 0.1845, 0.0759, 0.6503], ["O", 0.9649, 0.6353, 0.8778], ["O", 0.3675, 0.3732, 0.8739], ["O", 0.3161, 0.4337, 0.736], ["O", 0.2076, 0.6195, 0.8709], ["O", 0.1136, 0.309, 0.7425], ["O", 0.6662, 0.2848, 0.9124], ["O", 0.0654, 0.2869, 0.5366], ["O", 0.7545, 0.9856, 0.9311], ["O", 0.7344, 0.1456, 0.7384], ["O", 0.0919, 0.7129, 0.503], ["O", 0.8399, 0.3698, 0.5904], ["O", 0.2261, 0.4226, 0.8155], ["Al", 0.1647, 0.4605, 0.7606], ["O", 0.9124, 0.1509, 0.5856], ["O", 0.7235, 0.8952, 0.6009], ["O", 0.9288, 0.7591, 0.7973], ["O", 0.1338, 0.8579, 0.8375], ["Ti", 0.0855, 0.6872, 0.8405], ["O", 0.3255, 0.3046, 0.5797], ["O", 0.6981, 0.0853, 0.839], ["O", 0.4514, 0.2787, 0.9516], ["O", 0.3427, 0.2111, 0.7837], ["Ti", 0.744, 0.2349, 0.8635], ["O", 0.3538, 0.8497, 0.7108], ["O", 0.3937, 0.7995, 0.6153], ["Ti", 0.4743, 0.4422, 0.7203], ["O", 0.2667, 0.0013, 0.7727], ["O", 0.2591, 0.6509, 0.6578], ["O", 0.6077, 0.1158, 0.9842], ["O", 0.6308, 0.4959, 0.871], ["Ti", 0.9791, 0.6615, 0.5496], ["O", 0.269, 0.184, 0.5057], ["O", 0.0987, 0.8243, 0.7462], ["O", 0.4926, 0.01, 0.5937], ["O", 0.1125, 0.6342, 0.9831], ["Ti", 0.5891, 0.6319, 0.9082], ["Al", 0.0097, 0.0284, 0.5695], ["Al", 0.3978, 0.0635, 0.7997], ["Al", 0.253, 0.8459, 0.7599], ["O", 0.4682, 0.996, 0.505], ["O", 0.9128, 0.9503, 0.8516], ["O", 0.843, 0.9629, 0.7612], ["Ti", 0.1128, 0.57, 0.6521], ["O", 0.875, 0.3531, 0.4719], ["O", 0.8256, 0.6279, 0.5837], ["Ti", 0.6536, 0.4379, 0.8115], ["O", 0.0556, 0.2004, 0.9604], ["O", 0.549, 0.3087, 0.8312], ["O", 0.3433, 0.7424, 0.7897], ["O", 0.4805, 0.5595, 0.6794], ["O", 0.7874, 0.3488, 0.8209], ["O", 0.8898, 0.3723, 0.9799], ["O", 0.6259, 0.609, 0.4754], ["O", 0.0402, 0.0662, 0.7606], ["Ti", 0.9975, 0.6822, 0.7372], ["Al", 0.0068, 0.8615, 0.6469], ["O", 0.1389, 0.114, 0.8632], ["O", 0.1647, 0.9146, 0.6525], ["Ti", 0.9049, 0.2975, 0.5388], ["Al", 0.8312, 0.2348, 0.6261], ["Ti", 0.7063, 0.7554, 0.572], ["O", 0.066, 0.5303, 0.7145], ["O", 0.5621, 0.7385, 0.9559], ["Ti", 0.675, 0.2838, 0.7029], ["O", 0.0989, 0.4039, 0.6453], ["O", 0.3041, 0.8232, 0.5188], ["Al", 0.2034, 0.2253, 0.5568], ["O", 0.5029, 0.5141, 0.9373], ["O", 0.6272, 0.1311, 0.4573], ["Ti", 0.5233, 0.3736, 0.905], ["O", 0.7769, 0.2044, 0.515], ["O", 0.4492, 0.4395, 0.4996], ["O", 0.5148, 0.295, 0.6921], ["O", 0.2892, 0.1182, 0.6927], ["Ti", 0.4395, 0.8914, 0.5523], ["O", 0.6955, 0.8765, 0.8143], ["O", 0.585, 0.9403, 0.6808], ["O", 0.2176, 0.9794, 0.9361], ["Ti", 0.2201, 0.4588, 0.8864], ["Ti", 0.9084, 0.0841, 0.7174], ["Ti", 0.2233, 0.9789, 0.8754], ["Ti", 0.4878, 0.6777, 0.8021], ["Ti", 0.3788, 0.3621, 0.8104], ["O", 0.742, 0.7617, 0.89], ["Ti", 0.445, 0.6389, 0.6264], ["O", 0.0153, 0.7146, 0.6704], ["O", 0.0759, 0.6137, 0.5916], ["O", 0.094, 0.5981, 0.7879], ["Ti", 0.1988, 0.1474, 0.7418], ["O", 0.2482, 0.4645, 0.9459], ["O", 0.7942, 0.756, 0.5127], ["Al", 0.0419, 0.3121, 0.6884], ["O", 0.5956, 0.4093, 0.5801], ["O", 0.575, 0.7636, 0.7532], ["O", 0.0742, 0.1502, 0.6838], ["O", 0.6879, 0.6122, 0.8018], ["Al", 0.285, 0.8113, 0.6592], ["O", 0.9327, 0.7805, 0.9615], ["O", 0.4996, 0.6991, 0.8618], ["O", 0.6937, 0.1653, 0.6419], ["Ti", 0.4379, 0.4079, 0.5605], ["O", 0.1561, 0.0992, 0.5919], ["Ti", 0.7606, 0.9337, 0.872]]}, "structure_after_r2scan": {"lattice_angstrom": [[10.99, 0.0, 0.0], [0.0, 10.99, 0.0], [0.0, 0.0, 29.708]], "sites_fractional": [["Si", 0.0464, 0.0538, 0.4605], ["Si", 0.2158, 0.1939, 0.4575], ["Si", 0.9606, 0.4716, 0.464], ["Si", 0.2156, 0.7669, 0.4834], ["Si", 0.5237, 0.0351, 0.4582], ["Si", 0.7522, 0.2278, 0.4649], ["Si", 0.5174, 0.5182, 0.462], ["Si", 0.7299, 0.7165, 0.4672], ["Ge", 0.1251, 0.3724, 0.423], ["Si", 0.3747, 0.1251, 0.412], ["Ge", 0.1235, 0.8785, 0.4196], ["Si", 0.3649, 0.637, 0.4235], ["Ge", 0.6267, 0.3712, 0.4171], ["Si", 0.883, 0.1238, 0.4137], ["Ge", 0.6248, 0.8683, 0.4216], ["Si", 0.8725, 0.6234, 0.418], ["Si", 0.0025, 0.2543, 0.3702], ["Ge", 0.2508, 0.9957, 0.3686], ["Si", 0.9991, 0.7487, 0.3726], ["Ge", 0.2507, 0.503, 0.3741], ["Si", 0.4993, 0.2522, 0.3695], ["Ge", 0.7509, 0.995, 0.3715], ["Si", 0.4947, 0.7498, 0.3731], ["Ge", 0.7506, 0.4998, 0.3697], ["Si", 0.1236, 0.1264, 0.3237], ["Si", 0.3764, 0.3736, 0.3237], ["Si", 0.1236, 0.6264, 0.3237], ["Si", 0.3764, 0.8736, 0.3237], ["Si", 0.6236, 0.1264, 0.3237], ["Si", 0.8764, 0.3736, 0.3237], ["Si", 0.6236, 0.6264, 0.3237], ["Si", 0.8764, 0.8736, 0.3237], ["Si", 0.9986, 0.0014, 0.2785], ["Si", 0.2514, 0.2486, 0.2785], ["Si", 0.9986, 0.5014, 0.2785], ["Si", 0.2514, 0.7486, 0.2785], ["Si", 0.4986, 0.0014, 0.2785], ["Si", 0.7514, 0.2486, 0.2785], ["Si", 0.4986, 0.5014, 0.2785], ["Si", 0.7514, 0.7486, 0.2785], ["Ge", 0.1236, 0.3736, 0.2322], ["Si", 0.3764, 0.1264, 0.2322], ["Ge", 0.1236, 0.8736, 0.2322], ["Si", 0.3764, 0.6264, 0.2322], ["Ge", 0.6236, 0.3736, 0.2322], ["Si", 0.8764, 0.1264, 0.2322], ["Ge", 0.6236, 0.8736, 0.2322], ["Si", 0.8764, 0.6264, 0.2322], ["Si", 0.9986, 0.2486, 0.185], ["Ge", 0.2514, 0.0014, 0.185], ["Si", 0.9986, 0.7486, 0.185], ["Ge", 0.2514, 0.5014, 0.185], ["Si", 0.4986, 0.2486, 0.185], ["Ge", 0.7514, 0.0014, 0.185], ["Si", 0.4986, 0.7486, 0.185], ["Ge", 0.7514, 0.5014, 0.185], ["Si", 0.1236, 0.1264, 0.1387], ["Si", 0.3764, 0.3736, 0.1387], ["Si", 0.1236, 0.6264, 0.1387], ["Si", 0.3764, 0.8736, 0.1387], ["Si", 0.6236, 0.1264, 0.1387], ["Si", 0.8764, 0.3736, 0.1387], ["Si", 0.6236, 0.6264, 0.1387], ["Si", 0.8764, 0.8736, 0.1387], ["Si", 0.9955, 0.0039, 0.092], ["Si", 0.2503, 0.2489, 0.093], ["Si", 0.0016, 0.4984, 0.0959], ["Si", 0.2517, 0.7499, 0.0927], ["Si", 0.4987, 0.0015, 0.093], ["Si", 0.7487, 0.2503, 0.092], ["Si", 0.4994, 0.5012, 0.0913], ["Si", 0.7501, 0.7501, 0.0936], ["Ge", 0.124, 0.3756, 0.0481], ["Si", 0.3711, 0.1245, 0.0464], ["Ge", 0.1209, 0.8766, 0.0469], ["Si", 0.3796, 0.6298, 0.045], ["Ge", 0.6197, 0.3718, 0.0431], ["Si", 0.8715, 0.1271, 0.0443], ["Ge", 0.6275, 0.8761, 0.0465], ["Si", 0.8791, 0.6231, 0.0519], ["Si", 0.9818, 0.2711, 0.0036], ["Ge", 0.2641, 0.9793, 0.9968], ["Si", 0.0141, 0.7287, 0.0065], ["Ge", 0.2275, 0.5251, 0.001], ["Si", 0.5091, 0.2239, 0.0004], ["Ge", 0.7279, 0.019, 0.9931], ["Si", 0.4839, 0.7762, 0.0015], ["Ge", 0.7797, 0.4841, 0.0011], ["Al", 0.6901, 0.0365, 0.7853], ["O", 0.0192, 0.0287, 0.5126], ["Ti", 0.8601, 0.6867, 0.9226], ["O", 0.3783, 0.8691, 0.9867], ["Al", 0.5065, 0.8988, 0.7283], ["O", 0.8888, 0.2011, 0.8935], ["O", 0.8353, 0.687, 0.7321], ["O", 0.558, 0.79, 0.5429], ["O", 0.6112, 0.6473, 0.6119], ["O", 0.8793, 0.2618, 0.6846], ["O", 0.9863, 0.887, 0.5912], ["Ti", 0.747, 0.7487, 0.7796], ["O", 0.5244, 0.0171, 0.7711], ["Ti", 0.9847, 0.931, 0.8009], ["O", 0.4744, 0.5249, 0.7907], ["O", 0.9614, 0.5118, 0.5179], ["O", 0.3798, 0.5554, 0.5824], ["O", 0.6513, 0.4222, 0.7464], ["Ti", 0.7137, 0.4946, 0.6101], ["O", 0.7632, 0.5668, 0.9474], ["O", 0.0813, 0.3777, 0.8921], ["Ti", 0.6228, 0.0143, 0.63], ["O", 0.7179, 0.4272, 0.6632], ["O", 0.9119, 0.9727, 0.6788], ["Ti", 0.0464, 0.2231, 0.9034], ["O", 0.3707, 0.0238, 0.8562], ["Al", 0.1829, 0.0802, 0.652], ["O", 0.9684, 0.6433, 0.8812], ["O", 0.3731, 0.3883, 0.8736], ["O", 0.3208, 0.4329, 0.7434], ["O", 0.2099, 0.6284, 0.8724], ["O", 0.1077, 0.3172, 0.7429], ["O", 0.6478, 0.2903, 0.9127], ["O", 0.0669, 0.2893, 0.5392], ["O", 0.7527, 0.9881, 0.9345], ["O", 0.7342, 0.1564, 0.7419], ["O", 0.0903, 0.7133, 0.5039], ["O", 0.8354, 0.3718, 0.5915], ["O", 0.216, 0.4254, 0.819], ["Al", 0.1606, 0.4652, 0.7634], ["O", 0.9149, 0.1552, 0.5886], ["O", 0.7229, 0.8961, 0.6036], ["O", 0.9284, 0.7707, 0.8009], ["O", 0.1289, 0.8685, 0.8423], ["Ti", 0.086, 0.6963, 0.8432], ["O", 0.3247, 0.3079, 0.5835], ["O", 0.6982, 0.0943, 0.8423], ["O", 0.44, 0.2855, 0.9587], ["O", 0.3269, 0.2155, 0.7856], ["Ti", 0.7455, 0.2408, 0.8691], ["O", 0.3558, 0.8542, 0.7115], ["O", 0.3949, 0.8036, 0.6165], ["Ti", 0.4792, 0.4526, 0.7232], ["O", 0.2645, 0.0064, 0.7742], ["O", 0.2572, 0.6577, 0.658], ["O", 0.6037, 0.1202, 0.9852], ["O", 0.6063, 0.4967, 0.8723], ["Ti", 0.9737, 0.6601, 0.5488], ["O", 0.2717, 0.1901, 0.5074], ["O", 0.1001, 0.829, 0.7499], ["O", 0.488, 0.0137, 0.5956], ["O", 0.1116, 0.6339, 0.9855], ["Ti", 0.5927, 0.6404, 0.9099], ["Al", 0.0101, 0.0344, 0.5708], ["Al", 0.3937, 0.0723, 0.8009], ["Al", 0.255, 0.8529, 0.7599], ["O", 0.4704, 0.9988, 0.5065], ["O", 0.9093, 0.961, 0.8554], ["O", 0.8397, 0.9729, 0.7651], ["Ti", 0.109, 0.5795, 0.6533], ["O", 0.8701, 0.3537, 0.4734], ["O", 0.822, 0.6291, 0.5844], ["Ti", 0.644, 0.4438, 0.8134], ["O", 0.06, 0.2025, 0.9646], ["O", 0.5352, 0.3124, 0.8176], ["O", 0.3429, 0.7558, 0.793], ["O", 0.4746, 0.5645, 0.6807], ["O", 0.7793, 0.3588, 0.8281], ["O", 0.8888, 0.3724, 0.9826], ["O", 0.6281, 0.6089, 0.4789], ["O", 0.037, 0.0735, 0.7632], ["Ti", 0.0001, 0.6894, 0.7404], ["Al", 0.0047, 0.8665, 0.6485], ["O", 0.1357, 0.123, 0.8663], ["O", 0.1634, 0.9192, 0.6554], ["Ti", 0.9072, 0.3039, 0.5403], ["Al", 0.8272, 0.2367, 0.6268], ["Ti", 0.7032, 0.7588, 0.573], ["O", 0.081, 0.5466, 0.7172], ["O", 0.5618, 0.7451, 0.9574], ["Ti", 0.6791, 0.2953, 0.7061], ["O", 0.088, 0.4138, 0.648], ["O", 0.2999, 0.8266, 0.5214], ["Al", 0.206, 0.2277, 0.5585], ["O", 0.5132, 0.5239, 0.9461], ["O", 0.6298, 0.1363, 0.4614], ["Ti", 0.5079, 0.3865, 0.9142], ["O", 0.783, 0.2026, 0.518], ["O", 0.4508, 0.4409, 0.5011], ["O", 0.5171, 0.303, 0.6977], ["O", 0.2865, 0.1234, 0.6948], ["Ti", 0.4388, 0.8958, 0.5529], ["O", 0.6929, 0.8839, 0.8181], ["O", 0.5865, 0.949, 0.6825], ["O", 0.2186, 0.9873, 0.9388], ["Ti", 0.2212, 0.4665, 0.8869], ["Ti", 0.9045, 0.0872, 0.7198], ["Ti", 0.2232, 0.989, 0.878], ["Ti", 0.4883, 0.6912, 0.8051], ["Ti", 0.3731, 0.3707, 0.8078], ["O", 0.7404, 0.764, 0.8933], ["Ti", 0.4428, 0.6426, 0.6264], ["O", 0.0125, 0.7208, 0.6729], ["O", 0.0687, 0.6222, 0.5928], ["O", 0.0848, 0.6011, 0.7918], ["Ti", 0.195, 0.1529, 0.7436], ["O", 0.2587, 0.4746, 0.9463], ["O", 0.7957, 0.7568, 0.5145], ["Al", 0.0367, 0.3132, 0.6888], ["O", 0.5903, 0.4103, 0.5833], ["O", 0.5765, 0.7729, 0.7555], ["O", 0.0708, 0.1532, 0.6853], ["O", 0.689, 0.6215, 0.8068], ["Al", 0.2854, 0.8168, 0.6598], ["O", 0.9322, 0.7834, 0.965], ["O", 0.5005, 0.7111, 0.8651], ["O", 0.6906, 0.1679, 0.6429], ["Ti", 0.4355, 0.4101, 0.5619], ["O", 0.1572, 0.1031, 0.5937], ["Ti", 0.7563, 0.9402, 0.8749]]}, "definitions": "The barrier for holes is the channel's valence edge less the insulator's, and that for electrons is the insulator's conduction edge less the channel's. By our own rule, the glass's valence edge passes over one filled level for every 20 anions, which in oxides usually puts it 0.2 to 0.7 eV under the highest, and with nitrogen can put it further. Its conduction edge passes over up to as many empty levels that are spread over fewer than ten atoms.", "notes_on_the_results": {"why_null": "Most of this design's stacks have no gap, so charge can cross their interfaces and pin the line-up. The mean barriers are left null, as are those of each stack with no gap."}, "run_times": ["r²SCAN and HSE06 on the channel's crystal in our DFT code (8 atoms): 120 s on 16 vCPUs (Intel Xeon).", "melt, quench and vibrations of the glass with PET-MAD, 6 runs (114 atoms): 1,011 to 3,259 s each on 4 vCPUs (AMD EPYC, Intel Xeon).", "r²SCAN relaxation of the glass in our DFT code, 6 runs (114 atoms): 155 to 1,145 s each on 16 vCPUs (AMD EPYC, Intel Xeon).", "levels of the glass in our DFT code, once with HSE06 and twice with dielectric-dependent PBE0, 6 runs (114 atoms): 428 to 789 s each on 16 vCPUs (AMD EPYC, Intel Xeon).", "melt and quench of the insulator on the channel with PET-MAD, 10 runs (218 atoms): 597 to 5,434 s each on 16 vCPUs (AMD EPYC, Intel Xeon).", "r²SCAN relaxation of the stack in our DFT code, 10 runs (218 atoms): 135 to 480 s each on 16 vCPUs (AMD EPYC, Intel Xeon)."]}